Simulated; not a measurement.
{"formula": "ZnGeO3", "space_group": "C2/c", "property": "band gap under pressure", "method": {"name": "r²SCAN, from cells of slightly less and more volume with the shape and atoms relaxed, at 0 K", "program": "dft", "known_error": "In our tests of r²SCAN on nine mostly stiff crystals without moments, the gap's dE/d ln V was on average 1.0 eV from the measured one and its dE/dP 7 meV per GPa, though a soft crystal's error per GPa can be many times that."}, "notes": ["The remaining notes are on the crystal's structure and ground state.", "The gap in r²SCAN is typically 20 to 30% too narrow, by our tests."], "caution": "Some of these results are doubtful; see the notes after them.", "structure": {"cell": {"a": 9.75, "b": 9.071, "c": 5.186, "beta": 102.93}, "sites": [["Zn", "4e", 0, 0.0948, 0.25], ["Zn", "4e", 0, 0.7357, 0.25], ["Ge", "8f", 0.1997, 0.4074, 0.2804], ["O", "8f", 0.1165, 0.0895, 0.6337], ["O", "8f", 0.117, 0.2567, 0.1129], ["O", "8f", 0.1411, 0.4332, 0.5813]], "relaxed_in": "r²SCAN", "starting_structure": "a calculated one from the Alexandria database"}, "values": {"gap_slope_with_pressure_meV_per_GPa": null, "gap_slope_with_log_volume_eV": null, "least_direct_gap_slope_with_log_volume_eV": null, "hydrostatic_bulk_modulus_GPa": 84.1}, "ground_state": {"method": "r²SCAN", "program": "dft", "energy_above_hull_meV_per_atom": 35, "band_gap_eV": 2.58, "magnetic_order": "none"}, "notes_on_the_results": {"notes": ["With 2% less and more volume (steps of 0.02 in ln V), and the shape and atoms relaxed, the pressure changes by +2.08 and −1.28 GPa, which is a bulk modulus of 84.1 GPa. Each 1% of volume changes a by 0.44%, b by 0.47% and c by 0.31%, and the angles too.", "The r²SCAN gap changes by −15 meV when squeezed and by +36 meV when stretched. Those make no single slope. The squeezed side alone gives a dE/d ln V of 0.73 eV and the stretched side 1.78, and neither counts as a result.", "The least direct gap changes by +6 meV when squeezed and by +26 meV when stretched. Those make no single slope. The squeezed side alone gives a dE/d ln V of −0.30 eV and the stretched side 1.29, and neither counts as a result.", "The remaining notes are on the crystal's structure and ground state.", "The crystal's relaxation moved far from the starting structure.", "Another structure of this formula, one from the Materials Project in space group R-3, lies 19 meV per atom below the crystal."]}, "run_times": {"this_property": ["r²SCAN relaxation in a fixed cell, 9 runs (20 atoms, 180 k-points): from 11 s (1 step) to 25 s (4 steps) on 16 vCPUs (AMD EPYC), summing to 3.0 min.", "r²SCAN single point with band energies, 3 runs (20 atoms, 48 k-points, bands at 60 k-points): 8 to 10 s each on 16 vCPUs (AMD EPYC), summing to 28 s.", "Together these used 55 vCPU-minutes."]}}